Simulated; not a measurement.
{"formula": "Hg(IO3)2", "space_group": "P2_1", "property": "Seebeck coefficient against doping and temperature", "of": {"carriers": "holes"}, "method": {"name": "Boltzmann equation at a constant relaxation time, on r²SCAN's bands with spin–orbit coupling and without rVV10", "program": "The DFT code and BoltzTraP2 26.3.1", "known_error": "In our only tests with gaps over 1 eV in r²SCAN, on three oxides and TiCoSb, whose gaps reach 2.2 eV, it fell short of all 14 measured coefficients, typically by a third. Our checks add no k-points between the lines that a note describes, so a value can occasionally be off by several times what they show, above all where many bands cross near an edge, as in a supercell."}, "notes": ["Each mass is that of one parabolic band with as many holes and the same conductivity or Seebeck coefficient.", "The values without an axis are for grains of all orientations side by side. In so low a symmetry the axes are the conductivity's principal ones, which are found anew at each doping and temperature.", "While one sign of carrier conducts, the coefficient depends on how the relaxation time changes with energy, and not on its length. The second set of values has scattering in proportion to the density of states, which in doped crystals missed measurements by more, nearly always falling short, and sometimes had the wrong sign.", "Doping only moves the Fermi level in the static crystal's bands, which is crude at 10²¹ per cm³. Phonon drag and polarons are left out, and whether the crystal can be so doped or so heated isn't calculated.", "The remaining notes are on the crystal's structure and ground state.", "The gap in r²SCAN+rVV10 is typically 20 to 30% too narrow, by our tests."], "caution": "Some of these results are doubtful; see the notes after them.", "structure": {"cell": {"a": 5.707, "b": 5.616, "c": 8.915, "beta": 102.88}, "sites": [["Hg", "2a", 0.0792, 0, 0.1724], ["I", "2a", 0.2741, 0.4816, 0.5724], ["I", "2a", 0.4355, 0.5209, 0.1526], ["O", "2a", 0.0355, 0.6902, 0.5812], ["O", "2a", 0.1688, 0.3369, 0.0686], ["O", "2a", 0.2294, 0.3216, 0.7449], ["O", "2a", 0.3109, 0.6704, 0.3022], ["O", "2a", 0.3375, 0.7552, 0.0113], ["O", "2a", 0.4714, 0.1718, 0.3402]], "relaxed_in": "r²SCAN+rVV10", "starting_structure": "a measured one from the Crystallography Open Database"}, "values": {"net_doping_per_cm3": [1e+18, 1e+19, 1e+20, 1e+21], "seebeck_coefficient_microvolt_per_K": {"300 K": [595, 397, 206, 55], "600 K": [686, 488, 293, 125], "900 K": [749, 551, 354, 172]}, "seebeck_coefficient_with_scattering_by_density_of_states_microvolt_per_K": {"300 K": [543, 346, 161, 1], "600 K": [627, 429, 233, 49], "900 K": [680, 482, 284, 94]}, "seebeck_coefficient_by_axis_microvolt_per_K": {"best conducting": {"300 K": [597, 400, 208, 44], "600 K": [681, 483, 287, 116], "900 K": [741, 543, 346, 164]}, "second": {"300 K": [601, 404, 213, 63], "600 K": [690, 492, 296, 120], "900 K": [747, 549, 352, 166]}, "third": {"300 K": [549, 351, 158, 132], "600 K": [708, 510, 324, 210], "900 K": [807, 609, 414, 238]}}, "conductivity_over_relaxation_time_1e18_per_ohm_m_s": {"300 K": [0.013, 0.13, 1.2, 8.7], "600 K": [0.0097, 0.096, 0.93, 7.1], "900 K": [0.0068, 0.068, 0.67, 5.5]}, "conductivity_over_relaxation_time_by_axis_1e18_per_ohm_m_s": {"best conducting": {"300 K": [0.022, 0.22, 2.1, 14], "600 K": [0.016, 0.16, 1.6, 12], "900 K": [0.011, 0.11, 1.1, 8.8]}, "second": {"300 K": [0.013, 0.13, 1.3, 10], "600 K": [0.011, 0.11, 1.0, 8.1], "900 K": [0.0075, 0.075, 0.73, 6.1]}, "third": {"300 K": [0.0034, 0.033, 0.28, 1.2], "600 K": [0.0021, 0.021, 0.2, 1.7], "900 K": [0.0018, 0.018, 0.18, 1.8]}}, "fermi_level_below_the_valence_band_top_eV": {"300 K": [-0.12, -0.06, 0.01, 0.14], "600 K": [-0.29, -0.17, -0.05, 0.1], "900 K": [-0.51, -0.33, -0.15, 0.05]}, "conductivity_mass_in_electron_masses": {"300 K": [2.2, 2.2, 2.3, 3.3], "600 K": [2.9, 2.9, 3.0, 4.0], "900 K": [4.1, 4.1, 4.2, 5.1]}, "seebeck_mass_in_electron_masses": {"300 K": [2.2, 2.2, 2.2, 1.9], "600 K": [2.2, 2.2, 2.2, 2.4], "900 K": [2.4, 2.4, 2.4, 2.5]}, "highest_power_factor_over_relaxation_time_1e10_W_per_m_K2_s": {"300 K": 5.6, "600 K": 12, "900 K": 16}, "doping_at_that_power_factor_per_cm3": {"300 K": 2e+20, "600 K": 5e+20, "900 K": 1e+21}, "seebeck_coefficient_at_that_power_factor_microvolt_per_K": {"300 K": 162, "600 K": 162, "900 K": 172}, "gap_of_these_bands_eV": 3.17}, "ground_state": {"method": "r²SCAN+rVV10", "program": "dft", "energy_above_hull_meV_per_atom": 0, "magnetic_order": "none"}, "notes_on_the_results": {"notes": ["The bands have a gap of 3.17 eV, against a gap of 3.26 eV without spin–orbit coupling.", "Within 0.3 eV of their top, the valence bands have maxima at the zone-boundary point k = (0.5, 0, −0.5) (one valley), at a point near k = (0.51, 0.15, −0.1) (2 valleys, in one spin–orbit branch, 0.22 eV lower), at a point near k = (0, 0.31, 0) (2 valleys, in one spin–orbit branch, 0.22 eV lower), at a point near k = (0.5, 0.15, 0) (2 valleys, in one spin–orbit branch, 0.24 eV lower) and further off at other points. Here k is in the reciprocal axes of the conventional cell. Valleys with a barrier of under 15 meV between them count as one. Where the coupling parts the spins, a valley that is named for a point may lie beside it. Where two bands cross, the interpolation can make the crossing look like a valley.", "The sums count the calculated bands' states within 1.2 eV of the band edges, with BoltzTraP2's limit on the Fermi function's argument (fd._FD_XMAX) set to 60. For the second set, our script finds the mean squared velocity at each energy in bins of 0.005 meV, on up to eight randomly shifted k-meshes.", "BoltzTraP2 interpolated the bands from 358 k-points that symmetry leaves distinct, and misses further points near the edges by about 1 meV. The crystal's lattice planes lie up to 8.7 Å apart, so each k-point near a band edge was put on a line of 16 across the zone, at right angles to those planes. As a check, the sums were repeated with lines of half as many, and with a Fourier series that is smoother from one line to the next, each time with other random shifts. That changes the given tables of Seebeck coefficients and conductivities by 3% or less, with a coefficient's size taken as at least 86 μV/K and at most 500.", "The highest power factor is sought among the dopings of 10¹⁷ to 10²¹ per cm³ that give the coefficient the carriers' own sign, and leave the Fermi level within 0.5 eV of the gap. At 900 K it is still rising at one of those limits."]}, "run_times": {"this_property": ["r²SCAN single point (18 atoms, 36 k-points): 23 s on 4 vCPUs (AMD EPYC).", "r²SCAN single point (18 atoms, 160 k-points): 16 s on 16 vCPUs (AMD EPYC).", "r²SCAN single point with band energies (18 atoms, 36 k-points, bands at 96 k-points): 20 s on 16 vCPUs (AMD EPYC).", "r²SCAN single point with band energies (18 atoms, 36 k-points, bands at 17 k-points): 42 s on 4 vCPUs (AMD EPYC).", "r²SCAN+SOC single point with band energies, 2 runs (18 atoms, 36 k-points): 55 s (bands at 53 k-points) and 55 s (bands at 86 k-points) on 16 vCPUs (AMD EPYC).", "r²SCAN+SOC single point with band energies, 2 runs (18 atoms, 36 k-points): 79 s (bands at 124 k-points) and 3.1 min (bands at 125 k-points) on 16 vCPUs (Intel Xeon).", "BoltzTraP2, band interpolation and Boltzmann transport, 3 runs (18 atoms, 32 bands): from 30 s to 33 s (both of those: 358 irreducible k-points) on 4 vCPUs (Intel Xeon), summing to 95 s.", "BoltzTraP2, band interpolation and search for valleys (18 atoms, 32 bands, 115 irreducible k-points): 2 s on 4 vCPUs (Intel Xeon).", "Together these used 2.0 vCPU-hours."]}}